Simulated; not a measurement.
{"formula": "C2H14N2O16P4Sc2", "space_group": "P2/c", "property": "band gap", "method": {"name": "HSE06, without phonons or spin–orbit coupling, but for the values that name the coupling", "program": "dft"}, "notes": ["HSE06's band edges were sought on its k-mesh, at points where the ground state's bands lie at or near their edges, and where its own levels pointed to a narrower gap. So a place that symmetry doesn't fix is usually taken from those bands, and is only rough.", "Coordinates of k are in the reciprocal axes of the conventional cell."], "values": {"band_gap_eV": 7.21, "gap_type": "indirect, but nearly direct", "valence_top_at": "near k = (0.06, 0.44, −0.44)", "conduction_bottom_at": "Γ", "least_direct_gap_eV": 7.23, "least_direct_gap_at": "near k = (0.32, 0, −0.33)", "band_gap_with_spin_orbit_eV": 7.21}, "structure": {"cell": {"a": 9.35, "b": 9.072, "c": 9.912, "beta": 119.68}, "sites": [["N", "4g", 0.1375, 0.2056, 0.1946], ["H", "4g", 0.0578, 0.0132, 0.6694], ["H", "4g", 0.1024, 0.1165, 0.4268], ["H", "4g", 0.1193, 0.2359, 0.0868], ["H", "4g", 0.1371, 0.2997, 0.254], ["H", "4g", 0.2527, 0.1594, 0.2524], ["H", "4g", 0.3952, 0.4098, 0.1316], ["H", "4g", 0.4629, 0.2918, 0.4934], ["Sc", "2e", 0, 0.6185, 0.25], ["Sc", "2f", 0.5, 0.8924, 0.25], ["C", "4g", 0.0125, 0.0943, 0.18], ["P", "4g", 0.234, 0.3994, 0.5633], ["P", "4g", 0.3286, 0.1556, 0.9748], ["O", "4g", 0.1167, 0.3523, 0.6189], ["O", "4g", 0.1447, 0.4405, 0.3905], ["O", "4g", 0.1641, 0.2342, 0.9112], ["O", "4g", 0.3247, 0.4608, 0.1645], ["O", "4g", 0.3433, 0.048, 0.0979], ["O", "4g", 0.3521, 0.0854, 0.8484], ["O", "4g", 0.3614, 0.2792, 0.5891], ["O", "4g", 0.4719, 0.2756, 0.0605]], "relaxed_in": "r²SCAN+rVV10", "starting_structure": "a measured one from the Crystallography Open Database"}, "ground_state": {"method": "r²SCAN+rVV10", "program": "dft", "energy_above_hull_meV_per_atom": 28, "band_gap_eV": 5.72, "magnetic_order": "none"}, "notes_on_the_results": {"notes": ["Spin–orbit coupling doesn't change the gap in r²SCAN on this structure, and so is taken not to change HSE06's."], "on_the_method": {"known_error": "In our tests on 19 crystals other than halides to which it gave over 6 eV, HSE06 missed the measured gap, mostly an edge of absorption, by 0.65 eV on average, and was usually too narrow."}}, "run_times": {"this_property": ["HSE06 single point with band energies (80 atoms, 8 k-points, bands at 7 k-points): 45 s on 32 vCPUs (AMD EPYC).", "r²SCAN single point, 2 runs (80 atoms): 12 s (16 k-points) and 24 s (60 k-points) on 16 vCPUs (AMD EPYC).", "r²SCAN single point with band energies, 3 runs (80 atoms, 16 k-points): from 18 s (bands at 10 k-points) to 45 s (bands at 60 k-points) on 16 vCPUs, summing to 1.7 min.", "r²SCAN+SOC single point with band energies (80 atoms, 16 k-points, with a search for the band edges over many further k-points): 53 s on 16 vCPUs (AMD EPYC).", "Together these used 75 vCPU-minutes.", "Of these, the runs added for a study of the band edges with spin–orbit coupling (methods run: r²SCAN, r²SCAN+SOC) used 51 vCPU-minutes.", "A calculation may also rest on runs that weren't added for it."]}}